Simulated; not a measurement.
{"formula": "V5Al2C3", "space_group": "R-3m", "property": "orbital make-up of the electronic states", "method": {"name": "r²SCAN, with Löwdin's projections of the states", "program": "our DFT code", "known_error": "In our tests on 61 crystals, our DFT code and VASP agreed within 0.05 eV on a centre and 1 point on a share nine times in ten, but another choice of orbitals often changes a share by 10 to 60% of itself, and typically moves a centre by 0.1 eV, or by 0.3 for an early metal's d and 0.7 for a metal's p."}, "notes": ["Our DFT code projects the states on free atoms' orbitals, made orthogonal by Löwdin's method, and our own script averages over energy, so counts and shares are approximate.", "A shell's centre is the mean energy of the middle 80% of its filled states, over all its element's atoms, and its marks are the means around their 10% and 90% points. Its count includes its share of the bonds, so a formally empty shell has one too.", "Energies are from the Fermi level, and states are counted down to −17 eV. A shell may have gaps between its marks, so its centre is a mean and needn't be a level. Weight in a distant band can pull a mark far out, and the centre too.", "Densities of states are of both spins, and are converged to about 5%, except beside narrow peaks and in dips. Those at the Fermi level are averaged over about 0.1 eV, so beside a steep edge they take in its tail.", "The rest of the states lies in shells that aren't named, such as most elements' outer s, or in no orbital, as between the atoms. Most metals' empty p shells aren't projected on, so their neighbours' counts and shares take in part of that weight."], "values": {"filled_shells": {"V 3d": {"electrons_per_atom": 3.9, "centre_eV": -2.9, "lower_mark_eV": -6.9, "upper_mark_eV": -0.5}, "Al 3p": {"electrons_per_atom": 2.3, "centre_eV": -3.5, "lower_mark_eV": -7.4, "upper_mark_eV": -1.5}, "C 2p": {"electrons_per_atom": 3.3, "centre_eV": -4.74, "lower_mark_eV": -6.4, "upper_mark_eV": -3.2}}, "states_at_the_fermi_level_per_eV_per_atom": 0.5, "mean_states_per_eV_per_atom_in_ranges_from_the_fermi_level": {"−1.5 to 0 eV": 0.41, "−0.3 to 0 eV": 0.44, "0 to 0.3 eV": 0.52, "0 to 1.5 eV": 0.84}, "shares_at_the_fermi_level_percent": {"V 3d": 92, "C 2p": 3, "Al 3p": 3, "the rest": 2}, "states_at_the_fermi_level_per_eV_per_atom_of_its_element": {"V 3d": 0.92, "Al 3p": 0.069, "C 2p": 0.054}}, "structure": {"cell": {"a": 2.899, "c": 46.42}, "sites": [["V", "3a", 0, 0, 0], ["V", "6c", 0, 0, 0.1907], ["V", "6c", 0, 0, 0.2836], ["Al", "6c", 0, 0, 0.0962], ["C", "3b", 0, 0, 0.5], ["C", "6c", 0, 0, 0.3599]], "relaxed_in": "r²SCAN", "starting_structure": "a calculated one, made by putting other elements into a structure from the Materials Project or the Crystallography Open Database and relaxing it with the learned potential PET-OMat"}, "ground_state": {"method": "r²SCAN", "program": "our DFT code", "energy_above_hull_meV_per_atom": 3, "magnetic_order": "none"}, "notes_on_the_results": {"notes": ["Within 1.5 eV of the Fermi level the density of states, per eV and atom and averaged over about 0.1 eV, is highest (1.44) at the upper end of that range. Within 1.5 eV of the Fermi level it is lowest (0.35) at −0.30 eV."]}, "run_times": {"this_property": ["Our DFT code, r²SCAN single point with density of states (10 atoms, 14×14×14 k-mesh, 26×26×26 k-mesh for the density of states): 60 s on 16 vCPUs (AMD EPYC)."]}}